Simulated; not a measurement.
{"formula": "La2MgPdO6", "space_group": "P2_1/c", "property": "Seebeck coefficient against doping and temperature", "of": {"carriers": "electrons"}, "method": {"name": "Boltzmann equation at a constant relaxation time, on HSE06's bands with spin–orbit coupling, as our own script fitted them to its levels and r²SCAN's", "program": "The DFT code and BoltzTraP2 26.3.1", "known_error": "In our only tests with gaps over 1 eV in r²SCAN, on three oxides and TiCoSb, whose gaps reach 2.2 eV, it fell short of all 14 measured coefficients, typically by a third."}, "notes": ["BoltzTraP2 interpolated the bands from 165 k-points that symmetry leaves distinct, and misses further points near the edges by about 2 meV.", "Each mass is that of one parabolic band with as many electrons and the same conductivity or Seebeck coefficient.", "The values without an axis are for grains of all orientations side by side. In so low a symmetry the axes are the conductivity's principal ones, which are found anew at each doping and temperature.", "While one sign of carrier conducts, the coefficient depends on how the relaxation time changes with energy, and not on its length. The second set of values has scattering in proportion to the density of states, which in doped crystals missed measurements by more, nearly always falling short, and sometimes had the wrong sign.", "Doping only moves the Fermi level in the static crystal's bands, which is crude at 10²¹ per cm³. Phonon drag and polarons are left out, and whether the crystal can be so doped or so heated isn't calculated.", "The remaining notes are on the crystal's structure and ground state.", "In our tests on compounds of Rh, Ir, Pd, Pt or Au with oxygen or a halogen, the gap in r²SCAN was typically 30 to 50% narrower than HSE06's, which may itself be too wide."], "caution": "Some of these results are doubtful; see the notes after them.", "values": {"net_doping_per_cm3": [1e+18, 1e+19, 1e+20, 1e+21], "seebeck_coefficient_microvolt_per_K": {"300 K": [-642, -444, -251, -91], "600 K": [-729, -531, -334, -149], "900 K": [-772, -574, -376, -183]}, "seebeck_coefficient_with_scattering_by_density_of_states_microvolt_per_K": {"300 K": [-583, -385, -197, -48], "600 K": [-672, -474, -278, -98], "900 K": [-721, -523, -326, -136]}, "seebeck_coefficient_by_axis_microvolt_per_K": {"best conducting": {"300 K": [-643, -445, -252, -92], "600 K": [-732, -534, -337, -152], "900 K": [-776, -578, -380, -187]}, "second": {"300 K": [-642, -444, -250, -90], "600 K": [-729, -530, -334, -148], "900 K": [-771, -572, -374, -181]}, "third": {"300 K": [-640, -442, -249, -89], "600 K": [-727, -529, -332, -147], "900 K": [-769, -570, -372, -178]}}, "conductivity_over_relaxation_time_1e18_per_ohm_m_s": {"300 K": [0.017, 0.17, 1.7, 15], "600 K": [0.015, 0.15, 1.5, 13], "900 K": [0.012, 0.12, 1.2, 11]}, "conductivity_over_relaxation_time_by_axis_1e18_per_ohm_m_s": {"best conducting": {"300 K": [0.02, 0.2, 1.9, 18], "600 K": [0.017, 0.17, 1.7, 15], "900 K": [0.014, 0.14, 1.4, 13]}, "second": {"300 K": [0.017, 0.17, 1.7, 15], "600 K": [0.014, 0.14, 1.4, 13], "900 K": [0.012, 0.12, 1.2, 11]}, "third": {"300 K": [0.015, 0.15, 1.5, 13], "600 K": [0.013, 0.13, 1.3, 11], "900 K": [0.011, 0.11, 1.0, 9.5]}}, "fermi_level_above_the_conduction_band_bottom_eV": {"300 K": [-0.13, -0.07, 0.0, 0.1], "600 K": [-0.31, -0.19, -0.07, 0.08], "900 K": [-0.53, -0.35, -0.17, 0.03]}, "conductivity_mass_in_electron_masses": {"300 K": [1.6, 1.6, 1.6, 1.8], "600 K": [1.9, 1.9, 1.9, 2.1], "900 K": [2.3, 2.3, 2.3, 2.6]}, "seebeck_mass_in_electron_masses": {"300 K": [3.2, 3.2, 3.2, 3.2], "600 K": [3.1, 3.1, 3.1, 3.0], "900 K": [2.9, 2.9, 2.9, 2.7]}, "highest_power_factor_over_relaxation_time_1e10_W_per_m_K2_s": {"300 K": 14, "600 K": 30, "900 K": 37}, "doping_at_that_power_factor_per_cm3": {"300 K": 4e+20, "600 K": 8e+20, "900 K": 1e+21}, "seebeck_coefficient_at_that_power_factor_microvolt_per_K": {"300 K": -141, "600 K": -166, "900 K": -183}, "gap_of_these_bands_eV": 3.39}, "structure": {"cell": {"a": 5.579, "b": 5.611, "c": 9.656, "beta": 125.22}, "sites": [["La", "4e", 0.2581, 0.0384, 0.7499], ["Mg", "2a", 0, 0, 0], ["Pd", "2d", 0.5, 0, 0.5], ["O", "4e", 0.1731, 0.017, 0.253], ["O", "4e", 0.2588, 0.71, 0.0429], ["O", "4e", 0.3346, 0.2156, 0.0433]], "relaxed_in": "r²SCAN", "starting_structure": "a calculated one from the Alexandria database"}, "ground_state": {"method": "r²SCAN", "program": "dft", "energy_above_hull_meV_per_atom": 0, "magnetic_order": "none"}, "notes_on_the_results": {"notes": ["The bands are r²SCAN's, corrected by a fit to HSE06's own levels at 50 k-points. Near the edges the fit misses a point that is left out of it by about 8 meV, on average.", "The bands have a gap of 3.39 eV, against a gap of 2.05 eV in r²SCAN with spin–orbit coupling. HSE06 places f bands only roughly, so these results would be unreliable if the narrow f bands of La lay near a band edge, which this calculation doesn't tell.", "Within 0.3 eV of their bottom, the conduction bands have minima at the zone-boundary point k = (0.5, 0.5, −0.5) (one valley, shared by 2 bands) and at Γ (one valley). Here k is in the reciprocal axes of the conventional cell. Valleys with a barrier of under 15 meV between them count as one.", "The highest power factor is sought among the dopings of 10¹⁷ to 10²¹ per cm³ that give the coefficient the carriers' own sign, and leave the Fermi level within 0.5 eV of the gap. At 900 K it is still rising at one of those limits."]}, "run_times": {"this_property": ["r²SCAN+SOC single point with band energies, 5 runs (20 atoms, 36 k-points): from 15 s (bands at 8 k-points) to 47 s (bands at 66 k-points) on 16 vCPUs (AMD EPYC), summing to 2.5 min.", "Gaussian-process model of a hybrid's correction to the bands, 4 runs: 1 to 2 s each on 4 vCPUs (AMD EPYC), summing to 6 s.", "HSE06+SOC single point with band energies, 4 runs (20 atoms, 18 k-points, light settings): from 70 s (bands at 9 k-points) to 89 s (bands at 12 k-points) on 32 vCPUs (AMD EPYC), summing to 5.2 min.", "BoltzTraP2, band interpolation and Boltzmann transport (20 atoms, 18 bands, 165 irreducible k-points): 5 s on 4 vCPUs (AMD EPYC).", "BoltzTraP2, band interpolation and search for valleys (20 atoms, 18 bands, 165 irreducible k-points): 2 s on 4 vCPUs (AMD EPYC).", "Together these used 3.4 vCPU-hours."]}}